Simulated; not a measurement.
{"formula": "ZnInGaO4", "space_group": "Cmcm", "property": "refractive index and optical absorption", "method": {"name": "r²SCAN by independent particles, moved to HSE06's gap, without excitons, local fields, phonons or spin–orbit coupling", "program": "dft", "known_error": "In our tests on 54 crystals with direct gaps over 1.2 eV, it missed the refractive index measured below the gap by 3% on average, while Abbe numbers were about a quarter too high, and absorption near the edge was often only half the measured."}, "notes": ["The onsets share the error of HSE06's gap. In our tests on 31 oxides and halides of Zn, Cd, Ga, In, Ge, Sn or Sb, HSE06's gap was nearly always narrower than the measured one, by 0.55 eV on average.", "The remaining notes are on the crystal's structure and ground state.", "The gap of an oxide of Zn, Cd, In or tetravalent Sn in r²SCAN is often half the real one."], "caution": "The crystal's structure or ground state is in some doubt; see the notes after the results.", "values": {"refractive_index_at_long_wavelengths": 1.92, "electronic_permittivity": 3.7, "refractive_index_at_589_nm": 1.97, "refractive_index_at_589_nm_by_polarisation": {"along a": 1.95, "along b": 1.99, "along c": 1.98}, "birefringence_at_long_wavelengths": 0.044, "birefringence_at_589_nm": 0.032, "abbe_number": 21, "onset_of_direct_absorption_at_1_per_μm_eV": 3.03, "onset_above_band_gap_eV": 0.29, "onset_of_direct_absorption_at_10_per_μm_eV": 4.2, "direct_absorption_at_589_nm_per_μm": 0, "efficiency_of_an_ideal_solar_cell_0.5_μm_thick_by_direct_absorption_percent": 3.7}, "measured": ["Measured on InGaZnO4 (phase not stated): electronic permittivity 3.6."], "structure": {"cell": {"a": 5.797, "b": 8.96, "c": 6.419}, "sites": [["Zn", "4c", 0, 0.3383, 0.25], ["In", "4a", 0, 0, 0], ["Ga", "4c", 0, 0.6536, 0.25], ["O", "8f", 0, 0.2367, 0.5119], ["O", "8g", 0.2389, 0.5086, 0.25]], "relaxed_in": "r²SCAN", "starting_structure": "a calculated one from the Alexandria database"}, "ground_state": {"method": "r²SCAN", "program": "dft", "energy_above_hull_meV_per_atom": 62, "magnetic_order": "none"}, "notes_on_the_results": {"notes": ["Every transition is moved up by 1.15 eV, which makes the least direct gap 2.82 eV, as in HSE06. The band gap in HSE06 is 2.74 eV, and without phonons nothing is absorbed between the two.", "The transition across r²SCAN's least direct gap, at Γ, is forbidden or nearly so: its Kane energy 2|p|²/m is under 0.01 eV. The first transition at that point whose mean Kane energy is 1 eV or more lies 0.14 eV higher.", "Some polarisation reaches 1 per μm at 2.97 eV, and at 3.64 eV all of them do, a spread of 0.67 eV. By axis, it is first reached at 2.97 eV along a, 3.63 eV along b and 3.64 eV along c.", "Sunlight (AM1.5G) offers 3.6 mA/cm² above the band gap of 2.74 eV, of which a film 500 nm thick on a mirror, with no reflection at its front, absorbs 1.7 by direct transitions. With only the radiative loss of a perfect absorber with that gap, a film's efficiency would be 3.7%.", "The remaining notes are on the crystal's structure and ground state.", "Another structure of this formula, one from the Materials Project in space group R3m, lies 40 meV per atom below the crystal."]}, "run_times": {"this_property": ["HSE06 single point (14 atoms, 64 k-points): 14 s on 16 vCPUs (AMD EPYC).", "r²SCAN single point with independent-particle optics, 2 runs (14 atoms, 128 k-points): 11 s (1 k-point for the optics, 20 empty bands) and 4.2 min (39 empty bands) on 4 vCPUs (AMD EPYC).", "Together these used 21 vCPU-minutes."]}}